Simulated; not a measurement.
{"series": "H replaced by F, on Si(110), with one H on each top Si atom", "what_changes": "the coverage", "about": "These values are gathered from the members' own records, and the series may have further members that aren't given here. A pair of members is compared in the methods that have both. The methods disagree on it if two put it in opposite orders, each by more than any stated margin, and it's otherwise too close to tell if one is within that margin. Signs are counted likewise. A percentage is null where the mean size is within the margin. Agreement between methods doesn't show that they're right.", "quantities": [{"quantity": "the mean energy of H(surface) + HF(g) → F(surface) + H₂(g), in eV", "methods_and_checks": ["r²SCAN+rVV10, on the lowest structures that a search on learned potentials and DFT's relaxations found. A mean or a change counts from the starting surface. RPBE, rev-vdW-DF2 and HSE06 are single points on the r²SCAN+rVV10 structures and lattice, and of those only rev-vdW-DF2 has dispersion. The cell keeps the untreated lattice, so a modified layer can be strained. Energies have no zero-point, thermal or spin–orbit terms, and none is a barrier. Against measurements, r²SCAN+rVV10 overbound atoms on metals by a mean 12% of their bonds (28% for halogens), where RPBE erred by 5%, and its shifts of levels were off by 38%. Both missed our marks. No binding energy was checked on a semiconductor."], "members": [{"member": "0.8 per nm², or 1/6 for each (1×1) cell of the unreconstructed face", "note": "The added atoms lie on the surface, and break none of its back bonds.", "r²SCAN+rVV10": -1.03, "RPBE": -0.84, "rev-vdW-DF2": -0.99, "HSE06": -0.82}, {"member": "2.4 per nm², or 1/2 for each (1×1) cell of the unreconstructed face", "note": "The added atoms lie on the surface, and break none of its back bonds.", "r²SCAN+rVV10": -1.02, "RPBE": -0.84, "rev-vdW-DF2": -0.99, "HSE06": -0.82}, {"member": "4.8 per nm², or 1 for each (1×1) cell of the unreconstructed face", "note": "The added atoms lie on the surface, and break none of its back bonds.", "r²SCAN+rVV10": -1.01, "RPBE": -0.82, "rev-vdW-DF2": -0.97, "HSE06": -0.8}, {"member": "7.2 per nm², or 3/2 for each (1×1) cell of the unreconstructed face", "note": "The added atoms lie on the surface, and break none of its back bonds.", "r²SCAN+rVV10": -0.98, "RPBE": -0.78, "rev-vdW-DF2": -0.94, "HSE06": -0.77}, {"member": "9.6 per nm², or 2 for each (1×1) cell of the unreconstructed face", "note": "The added atoms lie on the surface, and break none of its back bonds.", "r²SCAN+rVV10": -0.96, "RPBE": -0.76, "rev-vdW-DF2": -0.91, "HSE06": -0.74}], "agreement": {"margin": 0.03, "all methods": {"on_each_member's_sign": {"agree": 5, "disagree": 0}, "on_each_pair's_order": {"agree": 5, "disagree": 0, "too_close_to_tell": 5}}, "RPBE against r²SCAN+rVV10": {"on_each_member's_sign": {"agree": 5, "disagree": 0}, "on_each_pair's_order": {"agree": 5, "disagree": 0, "too_close_to_tell": 5}, "mean_difference": 0.192, "mean_absolute_difference_as_percent_of_the_mean_size": 19.2, "mean_absolute_difference_in_changes_between_members_as_percent_of_their_mean_size": 27.8}, "rev-vdW-DF2 against r²SCAN+rVV10": {"on_each_member's_sign": {"agree": 5, "disagree": 0}, "on_each_pair's_order": {"agree": 5, "disagree": 0, "too_close_to_tell": 5}, "mean_difference": 0.04, "mean_absolute_difference_as_percent_of_the_mean_size": 4.0, "mean_absolute_difference_in_changes_between_members_as_percent_of_their_mean_size": 22.2}, "HSE06 against r²SCAN+rVV10": {"on_each_member's_sign": {"agree": 5, "disagree": 0}, "on_each_pair's_order": {"agree": 5, "disagree": 0, "too_close_to_tell": 5}, "mean_difference": 0.21, "mean_absolute_difference_as_percent_of_the_mean_size": 21.0, "mean_absolute_difference_in_changes_between_members_as_percent_of_their_mean_size": 22.2}}}, {"quantity": "the rise of the vacuum level over the slab's inside, in eV", "methods_and_checks": ["r²SCAN+rVV10, on the lowest structures that a search on learned potentials and DFT's relaxations found. A mean or a change counts from the starting surface. RPBE, rev-vdW-DF2 and HSE06 are single points on the r²SCAN+rVV10 structures and lattice, and of those only rev-vdW-DF2 has dispersion. The cell keeps the untreated lattice, so a modified layer can be strained. Energies have no zero-point, thermal or spin–orbit terms, and none is a barrier. Against measurements, r²SCAN+rVV10 overbound atoms on metals by a mean 12% of their bonds (28% for halogens), where RPBE erred by 5%, and its shifts of levels were off by 38%. Both missed our marks. No binding energy was checked on a semiconductor."], "members": [{"member": "0.8 per nm², or 1/6 for each (1×1) cell of the unreconstructed face", "r²SCAN+rVV10": 0.14, "RPBE": 0.14, "rev-vdW-DF2": 0.14, "HSE06": 0.15}, {"member": "2.4 per nm², or 1/2 for each (1×1) cell of the unreconstructed face", "r²SCAN+rVV10": 0.42, "RPBE": 0.4, "rev-vdW-DF2": 0.42, "HSE06": 0.45}, {"member": "4.8 per nm², or 1 for each (1×1) cell of the unreconstructed face", "r²SCAN+rVV10": 0.84, "RPBE": 0.8, "rev-vdW-DF2": 0.83, "HSE06": 0.9}, {"member": "7.2 per nm², or 3/2 for each (1×1) cell of the unreconstructed face", "r²SCAN+rVV10": 1.28, "RPBE": 1.2, "rev-vdW-DF2": 1.25, "HSE06": 1.37}, {"member": "9.6 per nm², or 2 for each (1×1) cell of the unreconstructed face", "r²SCAN+rVV10": 1.73, "RPBE": 1.62, "rev-vdW-DF2": 1.68, "HSE06": 1.85}], "agreement": {"margin": 0.03, "all methods": {"on_each_member's_sign": {"agree": 5, "disagree": 0}, "on_each_pair's_order": {"agree": 10, "disagree": 0}}, "RPBE against r²SCAN+rVV10": {"on_each_member's_sign": {"agree": 5, "disagree": 0}, "on_each_pair's_order": {"agree": 10, "disagree": 0}, "mean_difference": -0.05, "mean_absolute_difference_as_percent_of_the_mean_size": 5.7, "mean_absolute_difference_in_changes_between_members_as_percent_of_their_mean_size": 6.9}, "rev-vdW-DF2 against r²SCAN+rVV10": {"on_each_member's_sign": {"agree": 5, "disagree": 0}, "on_each_pair's_order": {"agree": 10, "disagree": 0}, "mean_difference": -0.018, "mean_absolute_difference_as_percent_of_the_mean_size": 2.0, "mean_absolute_difference_in_changes_between_members_as_percent_of_their_mean_size": 3.2}, "HSE06 against r²SCAN+rVV10": {"on_each_member's_sign": {"agree": 5, "disagree": 0}, "on_each_pair's_order": {"agree": 10, "disagree": 0}, "mean_difference": 0.062, "mean_absolute_difference_as_percent_of_the_mean_size": 7.0, "mean_absolute_difference_in_changes_between_members_as_percent_of_their_mean_size": 6.9}}}, {"quantity": "the energy to take off SiF(g), in eV", "methods_and_checks": ["r²SCAN+rVV10. Each value is one local removal from the lowest structure that a search found, with ligands from within 5 Å. What stays behind was only relaxed, so a value is an upper bound, and can jump by several eV between members with the atom that was within reach and how well its hole heals. All the methods share those structures, so their agreement doesn't make such a jump a trend in etching. None has been checked against a measurement. RPBE, rev-vdW-DF2 and HSE06 are single points on the r²SCAN+rVV10 structures and lattice, and of those only rev-vdW-DF2 has dispersion. The cell keeps the untreated lattice, so a modified layer can be strained. Energies have no zero-point, thermal or spin–orbit terms, and none is a barrier."], "members": [{"member": "0.8 per nm², or 1/6 for each (1×1) cell of the unreconstructed face", "note": "Bonds cut: 3 Si–Si. It had 1 of its 1 ligand already.", "r²SCAN+rVV10": 5.61, "RPBE": 4.68, "rev-vdW-DF2": 5.21, "HSE06": 5.35}, {"member": "2.4 per nm², or 1/2 for each (1×1) cell of the unreconstructed face", "note": "Bonds cut: 3 Si–Si. It had 1 of its 1 ligand already. Its own record lists a doubt.", "r²SCAN+rVV10": 5.66, "RPBE": 4.61, "rev-vdW-DF2": 5.12, "HSE06": 5.48}, {"member": "4.8 per nm², or 1 for each (1×1) cell of the unreconstructed face", "note": "Bonds cut: 3 Si–Si. It had 1 of its 1 ligand already. Its own record lists a doubt.", "r²SCAN+rVV10": 5.65, "RPBE": 4.57, "rev-vdW-DF2": 5.1, "HSE06": 5.45}, {"member": "7.2 per nm², or 3/2 for each (1×1) cell of the unreconstructed face", "note": "Bonds cut: 3 Si–Si. It had 1 of its 1 ligand already.", "r²SCAN+rVV10": 5.43, "RPBE": 4.43, "rev-vdW-DF2": 4.99, "HSE06": 5.14}, {"member": "9.6 per nm², or 2 for each (1×1) cell of the unreconstructed face", "note": "Bonds cut: 3 Si–Si. It had 1 of its 1 ligand already.", "r²SCAN+rVV10": 5.37, "RPBE": 4.32, "rev-vdW-DF2": 4.91, "HSE06": 5.06}], "agreement": {"margin": 0.03, "all methods": {"on_each_member's_sign": {"agree": 5, "disagree": 0}, "on_each_pair's_order": {"agree": 7, "disagree": 2, "too_close_to_tell": 1}}, "RPBE against r²SCAN+rVV10": {"on_each_member's_sign": {"agree": 5, "disagree": 0}, "on_each_pair's_order": {"agree": 7, "disagree": 2, "too_close_to_tell": 1}, "mean_difference": -1.02, "mean_absolute_difference_as_percent_of_the_mean_size": 18.4, "mean_absolute_difference_in_changes_between_members_as_percent_of_their_mean_size": 43.7}, "rev-vdW-DF2 against r²SCAN+rVV10": {"on_each_member's_sign": {"agree": 5, "disagree": 0}, "on_each_pair's_order": {"agree": 7, "disagree": 2, "too_close_to_tell": 1}, "mean_difference": -0.478, "mean_absolute_difference_as_percent_of_the_mean_size": 8.6, "mean_absolute_difference_in_changes_between_members_as_percent_of_their_mean_size": 50.0}, "HSE06 against r²SCAN+rVV10": {"on_each_member's_sign": {"agree": 5, "disagree": 0}, "on_each_pair's_order": {"agree": 9, "disagree": 0, "too_close_to_tell": 1}, "mean_difference": -0.248, "mean_absolute_difference_as_percent_of_the_mean_size": 4.5, "mean_absolute_difference_in_changes_between_members_as_percent_of_their_mean_size": 43.8}}}, {"quantity": "the energy to take off SiF₂(g), in eV", "methods_and_checks": ["r²SCAN+rVV10. Each value is one local removal from the lowest structure that a search found, with ligands from within 5 Å. What stays behind was only relaxed, so a value is an upper bound, and can jump by several eV between members with the atom that was within reach and how well its hole heals. All the methods share those structures, so their agreement doesn't make such a jump a trend in etching. None has been checked against a measurement. RPBE, rev-vdW-DF2 and HSE06 are single points on the r²SCAN+rVV10 structures and lattice, and of those only rev-vdW-DF2 has dispersion. The cell keeps the untreated lattice, so a modified layer can be strained. Energies have no zero-point, thermal or spin–orbit terms, and none is a barrier."], "members": [{"member": "2.4 per nm², or 1/2 for each (1×1) cell of the unreconstructed face", "note": "Bonds cut: 3 Si–Si and 1 Si–F. It had 1 of its 2 ligands, and took 1 from other atoms.", "r²SCAN+rVV10": 4.74, "RPBE": 3.77, "rev-vdW-DF2": 4.34, "HSE06": 4.49}, {"member": "4.8 per nm², or 1 for each (1×1) cell of the unreconstructed face", "note": "Bonds cut: 3 Si–Si and 1 Si–F. It had 1 of its 2 ligands, and took 1 from other atoms.", "r²SCAN+rVV10": 4.6, "RPBE": 3.45, "rev-vdW-DF2": 3.98, "HSE06": 4.27}, {"member": "7.2 per nm², or 3/2 for each (1×1) cell of the unreconstructed face", "note": "Bonds cut: 3 Si–Si and 1 Si–F. It had 1 of its 2 ligands, and took 1 from other atoms.", "r²SCAN+rVV10": 3.76, "RPBE": 2.43, "rev-vdW-DF2": 3.08, "HSE06": 3.38}, {"member": "9.6 per nm², or 2 for each (1×1) cell of the unreconstructed face", "note": "Bonds cut: 3 Si–Si and 1 Si–F. It had 1 of its 2 ligands, and took 1 from other atoms.", "r²SCAN+rVV10": 3.64, "RPBE": 2.26, "rev-vdW-DF2": 2.93, "HSE06": 3.23}], "agreement": {"margin": 0.03, "all methods": {"on_each_member's_sign": {"agree": 4, "disagree": 0}, "on_each_pair's_order": {"agree": 6, "disagree": 0}}, "RPBE against r²SCAN+rVV10": {"on_each_member's_sign": {"agree": 4, "disagree": 0}, "on_each_pair's_order": {"agree": 6, "disagree": 0}, "mean_difference": -1.21, "mean_absolute_difference_as_percent_of_the_mean_size": 28.9, "mean_absolute_difference_in_changes_between_members_as_percent_of_their_mean_size": 34.1}, "rev-vdW-DF2 against r²SCAN+rVV10": {"on_each_member's_sign": {"agree": 4, "disagree": 0}, "on_each_pair's_order": {"agree": 6, "disagree": 0}, "mean_difference": -0.602, "mean_absolute_difference_as_percent_of_the_mean_size": 14.4, "mean_absolute_difference_in_changes_between_members_as_percent_of_their_mean_size": 23.9}, "HSE06 against r²SCAN+rVV10": {"on_each_member's_sign": {"agree": 4, "disagree": 0}, "on_each_pair's_order": {"agree": 6, "disagree": 0}, "mean_difference": -0.343, "mean_absolute_difference_as_percent_of_the_mean_size": 8.2, "mean_absolute_difference_in_changes_between_members_as_percent_of_their_mean_size": 12.8}}}, {"quantity": "the energy to take off SiF₄(g), in eV", "methods_and_checks": ["r²SCAN+rVV10. Each value is one local removal from the lowest structure that a search found, with ligands from within 5 Å. What stays behind was only relaxed, so a value is an upper bound, and can jump by several eV between members with the atom that was within reach and how well its hole heals. All the methods share those structures, so their agreement doesn't make such a jump a trend in etching. None has been checked against a measurement. RPBE, rev-vdW-DF2 and HSE06 are single points on the r²SCAN+rVV10 structures and lattice, and of those only rev-vdW-DF2 has dispersion. The cell keeps the untreated lattice, so a modified layer can be strained. Energies have no zero-point, thermal or spin–orbit terms, and none is a barrier."], "members": [{"member": "4.8 per nm², or 1 for each (1×1) cell of the unreconstructed face", "note": "Bonds cut: 3 Si–Si and 3 Si–F. It had 1 of its 4 ligands, and took 3 from other atoms.", "r²SCAN+rVV10": 4.28, "RPBE": 3.51, "rev-vdW-DF2": 4.17, "HSE06": 4.1}, {"member": "7.2 per nm², or 3/2 for each (1×1) cell of the unreconstructed face", "note": "Bonds cut: 3 Si–Si, 1 Si–H and 4 Si–F. It had none of its 4 ligands, and took 4 from other atoms. Its own record lists a doubt.", "r²SCAN+rVV10": 3.16, "RPBE": 2.05, "rev-vdW-DF2": 2.84, "HSE06": 2.97}, {"member": "9.6 per nm², or 2 for each (1×1) cell of the unreconstructed face", "note": "Bonds cut: 3 Si–Si and 3 Si–F. It had 1 of its 4 ligands, and took 3 from other atoms. Its own record lists a doubt.", "r²SCAN+rVV10": 3.0, "RPBE": 1.83, "rev-vdW-DF2": 2.65, "HSE06": 2.77}], "agreement": {"margin": 0.03, "all methods": {"on_each_member's_sign": {"agree": 3, "disagree": 0}, "on_each_pair's_order": {"agree": 3, "disagree": 0}}, "RPBE against r²SCAN+rVV10": {"on_each_member's_sign": {"agree": 3, "disagree": 0}, "on_each_pair's_order": {"agree": 3, "disagree": 0}, "mean_difference": -1.02, "mean_absolute_difference_as_percent_of_the_mean_size": 29.2, "mean_absolute_difference_in_changes_between_members_as_percent_of_their_mean_size": 31.2}, "rev-vdW-DF2 against r²SCAN+rVV10": {"on_each_member's_sign": {"agree": 3, "disagree": 0}, "on_each_pair's_order": {"agree": 3, "disagree": 0}, "mean_difference": -0.26, "mean_absolute_difference_as_percent_of_the_mean_size": 7.5, "mean_absolute_difference_in_changes_between_members_as_percent_of_their_mean_size": 18.7}, "HSE06 against r²SCAN+rVV10": {"on_each_member's_sign": {"agree": 3, "disagree": 0}, "on_each_pair's_order": {"agree": 3, "disagree": 0}, "mean_difference": -0.2, "mean_absolute_difference_as_percent_of_the_mean_size": 5.7, "mean_absolute_difference_in_changes_between_members_as_percent_of_their_mean_size": 3.9}}}]}